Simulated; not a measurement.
{"formula": "BaCrP2O7", "space_group": "P-1", "property": "magnetic ordering temperature, exchange couplings and magnons", "method": {"name": "r²SCAN+U (U = 1 eV on Cr) fit to collinear orders' energies, with a classical Monte Carlo", "program": "The DFT code and UppASD 6.0.2", "known_error": "On oxides and fluorides with a U it was mostly too low, and came within a quarter of the measured ordering temperature for 7 of 9 in our first test but only 1 of 11 in a second, where it gave 0.1 to 2 times the measured one, and it was far too high for a ferromagnetic iodide."}, "notes": ["These values belong to the calculated collinear order, which may well not be the real one, and another order would have others.", "The couplings are from the energies of collinear orders, with the relaxed crystal held. 18 runs were made, in cells of up to 44 atoms. The k-meshes have 18 to 36 points.", "The model leaves out anisotropy, which can hold a collinear order against a small gain.", "The Curie–Weiss temperature is much rougher than an ordering temperature, and can have the wrong sign where couplings compete.", "A coupling's neighbours are the number of such pairs that an atom of its first site has, on average.", "With the same couplings, quantum spins S would have mean-field and Curie–Weiss temperatures (S + 1)/S times as large as these classical ones.", "With a U the couplings and magnons may still be too strong. Classical spins order too low, which can hide that in the temperature.", "The remaining notes are on the crystal's structure and ground state.", "In our tests on oxides, the gap in r²SCAN with a U missed measured ones by 0.5 eV on average, and was about as often too wide as too narrow.", "r²SCAN+U can choose the wrong magnetic order, or give one to a crystal that really has none."], "caution": "Some of these results are doubtful; see the notes after them.", "values": {"neel_temperature_K": null, "mean_field_temperature_K": null, "curie_weiss_temperature_K": -3.4, "model_keeps_the_order": false, "magnon_bandwidth_meV": null, "mean_spins_with_what_they_induce_μB": {"Cr": 4.0}, "chief_couplings": [{"pair": "Cr–Cr", "distance_Å": 3.59, "neighbours": 1, "spins": "opposed", "J_meV": -0.42}, {"pair": "Cr–Cr", "distance_Å": 4.42, "neighbours": 1, "spins": "parallel", "J_meV": -0.13}, {"pair": "Cr–Cr", "distance_Å": 5.37, "neighbours": 2, "spins": "opposed", "J_meV": -0.46}, {"pair": "Cr–Cr", "distance_Å": 5.62, "neighbours": 1, "spins": "opposed", "J_meV": 0.26}, {"pair": "Cr–Cr", "distance_Å": 5.74, "neighbours": 1, "spins": "parallel", "J_meV": 0.31}, {"pair": "Cr–Cr", "distance_Å": 6.3, "neighbours": 1, "spins": "opposed", "J_meV": 0.01}, {"pair": "Cr–Cr", "distance_Å": 6.83, "neighbours": 1, "spins": "parallel", "J_meV": 0.02}]}, "structure": {"cell": {"a": 5.367, "b": 7.341, "c": 7.6, "alpha": 76.59, "beta": 90.27, "gamma": 86.14}, "sites": [["Ba", "2i", 0.2226, 0.229, 0.4273], ["Cr", "2i", 0.2052, 0.3509, 0.8998], ["P", "2i", 0.2762, 0.8232, 0.9022], ["P", "2i", 0.2865, 0.7352, 0.2897], ["O", "2i", 0.0643, 0.6117, 0.3006], ["O", "2i", 0.0679, 0.6869, 0.907], ["O", "2i", 0.2345, -0.0002, 0.7591], ["O", "2i", 0.2645, 0.8818, 0.0956], ["O", "2i", 0.2749, 0.8469, 0.4333], ["O", "2i", 0.4675, 0.2806, 0.1014], ["O", "2i", 0.4665, 0.3833, 0.7031]], "relaxed_in": "r²SCAN+U (U = 1 eV on Cr)", "starting_structure": "a measured one from the Crystallography Open Database"}, "ground_state": {"method": "r²SCAN+U", "program": "dft", "energy_above_hull_meV_per_atom": 1, "magnetic_order": "antiferromagnetic"}, "notes_on_the_results": {"notes": ["They are fitted to E = −Σ J e·e over pairs of unit vectors, so a positive J favours parallel spins. There are 7 couplings, out to 6.8 Å, which take in those of longer bonds. The fit misses the energies by 0.00 meV per spin, where those energies span 1.7 meV per spin.", "All of one atom's couplings add up to: Cr +1.26 meV. In such a sum each counts as positive where it favours this order. In the model, parallel spins lie 1.1 meV per spin above this order, with the structure held.", "Cooled in UppASD, the model ends in a spiral or canted state, 0.01 meV per spin below this order. That gain is 1.5% of the cooled state's energy. In that state the Cr–Cr pairs at 5.62 Å that are opposed in this order have a mean cosine of −0.27, and the Cr–Cr pairs at 5.74 Å that are parallel in this order have a mean cosine of +0.58.", "In a classical Monte Carlo (UppASD) the cooled state orders at 1.3 K, against 4.9 K in mean field. Since that state isn't the collinear order that was calculated, neither of its temperatures is given as a value. Its layers or chains are hardly coupled, or their couplings cancel, and a lone layer or chain of such spins never quite orders. So the Monte Carlo's figure is only an estimate: the temperature at which the order spreads across the finite sample that was simulated, or across one of its layers. Whether and where the real crystal orders would depend on its anisotropy and on quantum fluctuations, which are left out."]}, "run_times": {"this_property": ["r²SCAN+U single point, 18 runs (spin-polarised): from 17 s (22 atoms, 36 k-points) to 77 s (44 atoms, 3×3×3 k-mesh) on 16 vCPUs, summing to 13 min.", "UppASD, classical Heisenberg Monte Carlo temperature scan with the model's ground state (4 spins and 16 couplings per cell, supercells of some thousands of spins): 88 s on 16 vCPUs (Intel Xeon).", "Together these used 3.9 vCPU-hours."]}}